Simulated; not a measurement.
{"property": "adsorption energy", "adsorbate": "Zr(NMe2)4", "adsorbate_name": "tetrakis(dimethylamido)zirconium", "adsorbate_formula": "C8H24N4Zr", "surface": "bare Pd(111)", "series": ["Adsorption of compounds of Zr on bare Pd(111), changing the ligands", "Adsorption of the compounds M(NMe2)4 on bare Pd(111), changing the central atom M", "Adsorption of Zr(NMe2)4 on the close-packed faces of bare metals, changing the metal"], "definition": "The energy of the slab with one adsorbate, less those of the relaxed clean slab and the free adsorbate, so that a negative one means binding. It has no zero-point, thermal or spin–orbit term.", "method": "Plane-wave PAW DFT, with a dipole correction and Gaussian smearing of 0.2 eV, extrapolated to none. r²SCAN+rVV10 relaxed the slabs at a cutoff of 570 eV with a shifted 2×2 mesh, and their energies are single points with a shifted 3×3 mesh. rev-vdW-DF2 and vdW-DF2 each relaxed the lowest structure and its references again, with no search of its own (so a looser form may be lower in it) and with the slab scaled to its own lattice, at 510 eV (570 for vdW-DF2). The free adsorbate is in a box, at Γ with 0.01 eV of smearing, relaxed from a conformer that the learned potential OrbMol chose. The DFT code's cutoffs are the middle of a smooth edge, and its single points have its search for lower electronic states. The slab's runs have no spin, though r²SCAN+rVV10 would lower the clean one's free energy at this smearing by 0.43 eV by making it magnetic, which is probably an artefact.", "slab": "The slab was cut from the bulk crystal, with 4 atomic layers. The lowest 2 are held at the bulk's places. Its cell has 64 Pd, and one adsorbate on one side, which is 0.95 per nm².", "search": "The learned potential PET-MAD with D3 and another learned potential proposed poses from 240 starts and 48 further moves. DFT took a few steps in 10 trials, and went on to relax 3. The search was for the whole molecule, and didn't look for its reactions, whose products may lie much lower. Starts were put in contact, so a barrier may lie between the gas and a structure here.", "known_errors": "Against 16 measured energies of NH₃ and small organic molecules on Cu, Ag, Au and Pt, r²SCAN+rVV10 failed our check. It missed them by 0.22 eV on average (31% of their mean), always binding too strongly, and changes between like cases by 0.22 eV (42%). The other methods' errors in the energies were 11% in rev-vdW-DF2, 34% in vdW-DF2 and 55% in RPBE (4 cases). None of those adsorbates had Zr. Against the RPA on its own structures, on Cu, Ru, Mo and TiN, r²SCAN+rVV10 bound molecules more strongly by 0.42 eV on average (44%, in 38 cases), and atoms and radicals by 0.45 eV (12%, in 17). rev-vdW-DF2 did so by 21% and 13%. In 70 random cases, two searches that were at least as thorough as this one differed by over 0.05 eV in five (by up to 1.2 eV, or about 50%), and in a sixth only one of them found a minimum with the molecule whole. So a lower structure is missed in a few per cent or more. In 25 cases, 1.3 to 2 times the area moved the energy by 0.02 eV on average (1%), and 0.19 at most. On ten metallic faces two more held layers moved CO's and O's energies by 0.06 eV on average (2%), and by 0.13 at most.", "adsorption_energy_eV": {"r²SCAN+rVV10": -3.8, "rev-vdW-DF2": -3.11, "vdW-DF2": -2.04}, "agreement": "The 3 functionals agree on the sign. They span 1.76 eV, or 46% of r²SCAN+rVV10's value.", "log10_of_the_desorption_rate_per_s": {"about": "Only an estimate, which takes the binding energy for the barrier. Its prefactor of 1e16 per second is assumed, and could be off by two or three powers of ten. Each 0.1 eV of error in the energy is about another, and r²SCAN+rVV10 mostly binds too strongly, so the true rate is probably higher, and may lie outside the range. A reaction may come first.", "150 °C": {"r²SCAN+rVV10": -29, "range_over_the_functionals": [-29, -8]}, "300 °C": {"r²SCAN+rVV10": -17, "range_over_the_functionals": [-17, -2]}}, "in_r²SCAN+rVV10": {"geometry": {"about": "A bond here is a distance within 0.4 Å of the sum of two covalent radii, or 0.3 Å with H.", "binding": "Its Zr is bonded to 2 Pd of the surface; 2 of its N are each bonded to 1 Pd of the surface.", "bonds_to_the_surface": {"adsorbate Zr (which had bonds to 4 N) to surface Pd": {"ang": [2.76, 2.76], "bond_index_ICOBI": [0.38, 0.38]}, "adsorbate N (which had bonds to 2 C and 1 Zr) to surface Pd": {"ang": [2.08, 2.09], "bond_index_ICOBI": [0.45, 0.44]}}, "height_of_its_lowest_N_over_the_outermost_Pd_ang": 2.23, "its_most_changed_bonds_free_and_adsorbed_ang": {"Zr–N": [[2.058, 2.36], [2.058, 2.356], [2.058, 2.062], [2.059, 2.062]], "C–N": [[1.443, 1.463], [1.443, 1.463], [1.448, 1.463], [1.448, 1.463]]}, "largest_move_in_the_slab_but_for_H_ang": {"Pd": 0.16}, "shortest_distance_to_its_periodic_images_ang": 3.29}, "parts_of_the_energy_eV": {"straining_the_slab": 0.11, "straining_the_adsorbate": 2.66, "between_its_periodic_images_without_the_slab": -0.06, "joining_the_two_in_those_shapes": -6.51}, "rVV10's_term_within_the_whole_eV": -1.4, "bader_charges_e": {"net_on_the_adsorbate's_atoms": 0.46, "at_its_closest_bonds_before_and_after": {"adsorbate Zr (which had bonds to 4 N)": [2.36, 2.29], "adsorbate N (which had bonds to 2 C and 1 Zr)": [-1.26, -1.07], "surface Pd": [-0.03, -0.23]}}, "dipole_of_the_free_adsorbate_debye": 0.03, "work_function_clean_and_covered_eV": [5.33, 3.73], "d_band_centre_of_the_clean_site_from_the_fermi_level_eV": {"Pd": -1.82}, "other_relaxed_structures": [{"binding": "Its Zr is bonded to 3 Pd of the surface; 3 of its N are each bonded to 1 Pd of the surface.", "closest_bonds": ["adsorbate Zr (which had bonds to 4 N) to surface Pd, 2.79 Å", "adsorbate Zr (which had bonds to 4 N) to surface Pd, 2.85 Å"], "energy_from_the_same_zero_eV": -3.77}, {"binding": "Its Zr is bonded to 3 Pd of the surface; 3 of its N are each bonded to 1 Pd of the surface.", "closest_bonds": ["adsorbate Zr (which had bonds to 4 N) to surface Pd, 2.80 Å", "adsorbate Zr (which had bonds to 4 N) to surface Pd, 2.86 Å"], "energy_from_the_same_zero_eV": -3.71}], "structure": {"about": "In Å, from the slab's nearest atom, with z along the outward normal.", "cell_ang": [[11.004, 0.0, 0.0], [-5.502, 9.529, 0.0], [0.0, 0.0, 31.0]], "adsorbate": ["Zr 0.00 2.38 2.22", "C -1.16 5.46 2.60", "N 0.01 4.74 2.09", "C 1.21 5.43 2.56", "H -1.16 5.42 3.70", "H -1.14 6.52 2.29", "H -2.09 5.01 2.23", "H 1.25 6.47 2.17", "H 2.11 4.90 2.25", "H 1.19 5.50 3.66", "C -1.58 1.82 4.74", "N -1.69 2.35 3.39", "C -3.07 2.66 3.07", "H -2.29 0.99 4.90", "H -0.58 1.43 4.93", "H -1.79 2.59 5.50", "H -3.16 3.03 2.04", "H -3.48 3.42 3.75", "H -3.71 1.76 3.15", "C -1.22 -0.66 2.56", "N -0.02 0.03 2.08", "C 1.14 -0.70 2.60", "H -2.12 -0.13 2.24", "H -1.21 -0.70 3.66", "H -1.26 -1.70 2.19", "H 2.08 -0.28 2.23", "H 1.15 -0.65 3.70", "H 1.11 -1.77 2.31", "C 3.08 2.08 3.06", "N 1.71 2.41 3.37", "C 1.61 2.97 4.71", "H 3.16 1.67 2.04", "H 3.73 2.97 3.11", "H 3.49 1.32 3.75", "H 0.61 3.37 4.90", "H 1.82 2.22 5.49", "H 2.32 3.79 4.84"], "nearest_atoms_of_the_slab": ["Pd 0.00 0.00 0.00", "Pd 0.00 4.74 0.00", "Pd 1.38 7.15 -0.17", "Pd -1.38 -2.40 -0.17", "Pd -4.13 2.37 -0.16", "Pd 4.13 2.37 -0.16", "Pd -2.77 0.00 -0.18", "Pd -2.78 4.75 -0.17", "Pd 2.77 -0.01 -0.18", "Pd 2.77 4.74 -0.18", "Pd -1.38 7.14 -0.17", "Pd 1.38 -2.40 -0.16", "Pd 1.40 2.37 -0.16", "Pd -1.40 2.37 -0.16", "Pd 5.50 -0.01 -0.17", "Pd -5.50 4.75 -0.16"]}}, "as_the_other_functionals_relaxed_it": {"rev-vdW-DF2": {"lattice_longer_by_percent": 0.6, "bond_from_its_Zr_to_Pd_ang": 2.79}, "vdW-DF2": {"lattice_longer_by_percent": 5.1, "bond_from_its_Zr_to_Pd_ang": 2.91}}, "orbital_levels_from_the_vacuum_eV": {"about": "An empty level within 1.2 eV of the vacuum is left out.", "r²SCAN+rVV10": {"free_adsorbate": {"highest_filled": -4.71}}}, "runs_below": "They are those on the slab with its adsorbate, and any that ran out of memory. The references' had like inputs, and are left out with their warnings. The first steps were stopped after six on purpose, which the DFT code can call a failure.", "run_times": ["run in the DFT code that needed more memory: 66 s on 8 vCPUs (AMD EPYC).", "relaxations with a learned potential, and not DFT (101 atoms): 39 s on one shared H100.", "search for poses with the learned potential PET-MAD-S 1.6.0 and D3 (101 atoms): 1,664 s on 16 vCPUs (AMD EPYC).", "r²SCAN+rVV10 first steps from several poses in the DFT code, 3 runs (101 atoms): 830 to 1,555 s each on 8 vCPUs (AMD EPYC, Intel Xeon).", "r²SCAN+rVV10 relaxation (101 atoms): 375 s on 8 vCPUs (Intel Xeon).", "r²SCAN+rVV10 single point, 3 runs (101 atoms): 388 to 551 s each on 16 vCPUs (AMD EPYC, Intel Xeon).", "rev-vdW-DF2 relaxation (101 atoms): 636 s on 8 vCPUs (Intel Xeon).", "rev-vdW-DF2 single point (101 atoms): 98 s on 16 vCPUs (AMD EPYC).", "vdW-DF2 relaxation (101 atoms): 529 s on 8 vCPUs (AMD EPYC).", "vdW-DF2 single point (101 atoms): 115 s on 16 vCPUs (AMD EPYC)."]}